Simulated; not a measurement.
{"formula": "Cu3Si", "space_group": "Pmm2", "property": "core-level shift in X-ray photoemission", "of": {"line": "Cu 2p", "reference": "copper, in space group 225"}, "method": {"name": "r²SCAN without spin–orbit coupling, with a core electron lifted to the Fermi level on one atom in a supercell of 32 atoms, and the valence electrons relaxed (ΔSCF). Our own script subtracts the reference crystal's result", "program": "VASP 6.6.1", "known_error": "In our tests on 43 lines of metals it missed the measured shifts by 0.3 eV on average, and Pd's and Pt's in intermetallics were about 0.6 too high."}, "notes": ["The sites of Cu are numbered as the structure lists them, and a value without a site is the mean over its atoms.", "A positive shift is a higher binding energy than the reference's. The initial-state part is from the level's depth in the ground state, and the screening part is positive where the hole is screened less well than in the reference. Satellites, vibrations and surfaces are left out.", "The level's depth is from the crystal's own cell, and the screening part from two runs of the supercell with the same settings, with the hole and without. There the hole's atom is a species of its own, and the others may have softer PAW files.", "The reference was calculated at its measured structure."], "caution": "The crystal's structure or ground state is in some doubt; see the notes after the results.", "structure": {"cell": {"a": 2.647, "b": 4.039, "c": 4.375}, "sites": [["Cu", "1a", 0, 0, 0], ["Cu", "1b", 0, 0.5, 0.3393], ["Cu", "1c", 0.5, 0, 0.5089], ["Si", "1d", 0.5, 0.5, 0.8409]], "relaxed_in": "r²SCAN", "starting_structure": "a calculated one from the Alexandria database"}, "values": {"binding_energy_from_the_fermi_level_eV": 933.35, "binding_energy_shift_eV": 0.65, "initial_state_part_eV": 0.68, "screening_part_eV": -0.03, "binding_energy_from_the_fermi_level_by_site_eV": {"Cu1": 933.46, "Cu2": 933.37, "Cu3": 933.23}, "binding_energy_shift_by_site_eV": {"Cu1": 0.75, "Cu2": 0.67, "Cu3": 0.53}, "initial_state_part_by_site_eV": {"Cu1": 0.83, "Cu2": 0.69, "Cu3": 0.51}, "screening_part_by_site_eV": {"Cu1": -0.08, "Cu2": -0.02, "Cu3": 0.02}, "counted_from": "the Fermi level", "reference_counted_from": "the Fermi level"}, "ground_state": {"method": "r²SCAN", "program": "our DFT code", "energy_above_hull_meV_per_atom": 75, "magnetic_order": "none"}, "notes_on_the_results": {"notes": ["The remaining notes are on the crystal's structure and ground state.", "Another structure of this formula, one built by analogy in space group Pmmn, lies 63 meV per atom below the crystal."]}, "run_times": {"this_property": ["VASP, r²SCAN ground state with its core levels, 2 runs: 18 s (1 atom, 26×26×26 k-mesh) and 78 s (4 atoms, 4,356 k-points) on 16 vCPUs (AMD EPYC).", "VASP, r²SCAN ΔSCF core-level binding energy from a ground state and a core-hole run, 4 runs (4×4×4 k-mesh): from 3.9 min (27 atoms) to 7.6 min (32 atoms) on 16 vCPUs, summing to 23 min.", "Together these used 6.6 vCPU-hours.", "Its runs, timed or not, include those on its reference."]}}